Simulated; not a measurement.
{"formula": "Ga2V3O8", "space_group": "Cmce", "property": "magnetic ground state among collinear orders", "method": {"name": "r²SCAN", "program": "dft", "known_error": "On oxides and halides that come out as metals without a U in our tests, it told rightly whether a magnet has a net moment or is an antiferromagnet in 25 of 44, and gave moments to 32 of 38 that have no magnetic order. Its competing phases and elements may have used any of our builds. Put on one zero, their energies agreed within 0.13 meV per atom in nine of ten, but about one magnetic run in fifty ended in another state."}, "notes": ["The moments are spins alone, and a site's is that within a sphere whose radius is about 0.4 of its atom's shortest bond.", "A label such as V1 counts that element's sites, in the structure's order.", "Plain r²SCAN's moments in the antiferromagnetic metals that we tested were about right where the measured ones are large, but 1 to 2 μB too high where those are about 2 μB or less. Plain r²SCAN also gives moments, small or large, to many metals that have no magnetic order.", "Without a U, r²SCAN can turn an insulating oxide or halide with moments into a metal."], "caution": "Some of these results are doubtful; see the notes after them.", "values": {"magnetic_order": "antiferromagnetic", "kind_of_order_is_decided_in_this_method": true, "net_moment_μB_per_formula_unit": 0.0, "site_moments_μB": {"V1": [1.2, -1.2], "V2": [1.23, -1.23]}, "list_of_orders": [{"order": "spins opposed in half of the V1–V2 pairs at 2.96 Å, all of the V2–V2 pairs at 4.86 Å, all of the V1–V1 pairs at 5.05 Å and all of the V2–V2 pairs at 5.13 Å", "energy_meV_per_magnetic_atom": -9.7}, {"order": "the ground state's order (spins opposed in half of the V1–V2 pairs at 2.96 Å, none of the V2–V2 pairs at 4.86 Å, all of the V1–V1 pairs at 5.05 Å and all of the V2–V2 pairs at 5.13 Å)", "energy_meV_per_magnetic_atom": -8.9}, {"order": "spins opposed in half of the V1–V2 pairs at 2.96 Å, all of the V2–V2 pairs at 4.86 Å, all of the V1–V1 pairs at 5.05 Å and none of the V2–V2 pairs at 5.13 Å", "energy_meV_per_magnetic_atom": -8.2}, {"order": "parallel spins", "energy_meV_per_magnetic_atom": 0}, {"order": "spins opposed in all of the V1–V2 pairs at 2.96 Å, none of the V2–V2 pairs at 4.86 Å, none of the V1–V1 pairs at 5.05 Å and none of the V2–V2 pairs at 5.13 Å", "energy_meV_per_magnetic_atom": 27}]}, "structure": {"cell": {"a": 5.832, "b": 11.561, "c": 8.217}, "sites": [["Ga", "8f", 0, 0.1254, 0.3836], ["V", "4a", 0, 0, 0], ["V", "8e", 0.25, 0.3676, 0.25], ["O", "8f", 0, 0.0046, 0.7561], ["O", "8f", 0, 0.2448, 0.7569], ["O", "16g", 0.2451, 0.1149, 0.9841]], "relaxed_in": "r²SCAN", "starting_structure": "a calculated one from the Alexandria database"}, "ground_state": {"method": "r²SCAN", "program": "dft", "energy_above_hull_meV_per_atom": 37}, "notes_on_the_results": {"notes": ["By their coarse meshes of k-points, the list's energies can be several meV off.", "In r²SCAN+U the crystal comes out ferrimagnetic instead.", "Spins are opposed in all of the V2–V2 pairs at 2.92 Å and in half of the V1–V2 pairs at 2.95 Å.", "This is the lowest state found from 20 collinear starts. The list's distances and energies, per V, are from rougher runs with fewer k-points, on the structure relaxed from parallel spins. With the two compared states relaxed and with the full k-points, this state lies 30 meV per V below parallel spins. The order that is lowest in the list ends 0.6 meV per V above this one. The list leaves out further states, from −6.5 up.", "In its magnetic order, a distortion strains the crystal by up to 0.3% and shifts atoms by up to 0.07 Å, which is averaged out in the structure that is given. Before that averaging, V2 has 6 O at 1.92 to 2.09 Å."]}}